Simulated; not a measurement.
{"formula": "TmCd", "space_group": "Pm-3m", "property": "sound speeds, the Debye temperature, and rough estimates of the thermal conductivity", "method": {"name": "Christoffel's equation for sound, starting from the crystal as relaxed in r²SCAN", "program": "VASP 6.6.1", "run_in": "r²SCAN", "by_quantity": ["Debye temperature, longitudinal speed of sound, transverse speed of sound: r²SCAN, from the elastic constants"], "in_general": "The elastic constants, from strained cells in the ground state's own method, give the speeds and the Debye temperature. Cahill's model gives the conductivity of a glass, and Slack's formula a rough one for the crystal, with no scattering calculated and the anharmonicity guessed from Poisson's ratio. In our test on 51 measured crystals, with r²SCAN's elastic constants, Slack's was typically off by a factor of 2.6, either way. The ground state's own program gives the stresses. Our own scripts fit the elastic constants to them, and apply the published formulas.", "caveats": ["Our PAW files hold the 4f electrons of Tm in the core, as those of a trivalent ion, so its 4f moments and levels are left out unless a method treats that shell by name."]}, "structure": {"cell": {"a": 3.669}, "sites": [["Tm", "1a", 0, 0, 0], ["Cd", "1b", 0.5, 0.5, 0.5]], "relaxed_in": "r²SCAN", "starting_structure": "a measured one from the Crystallography Open Database"}, "values": {"longitudinal_sound_speed_of_a_polycrystal_in_km/s": 3.43, "shear_sound_speed_of_a_polycrystal_in_km/s": 1.87, "Debye_mean_of_the_sound_speeds_in_km/s": 2.03, "highest_sound_speed_in_any_direction_in_km/s": 3.8, "lowest_sound_speed_in_any_direction_in_km/s": 1.32, "acoustic_impedance_of_a_polycrystal_in_MRayl": 32.4, "Debye_temperature_from_the_elastic_constants_in_K": 208, "least_lattice_thermal_conductivity_at_300_K_by_Cahill's_model_in_W/(m_K)": 0.45, "lattice_thermal_conductivity_at_300_K_by_Slack's_formula_in_W/(m_K)": null}, "notes_on_the_results": {"notes": ["Sound, from the elastic constants by VASP's r²SCAN: in a polycrystal 3.43 km/s lengthwise and 1.87 in shear, from a bulk modulus of 67.3 GPa, a shear modulus of 32.9 GPa and a density of 9.46 g/cm³. Its acoustic impedance is 32.4 MRayl.", "The three waves' speeds in km/s are 3.07, 2.35 and 2.35 along a. Over all directions they range from 1.32 to 3.80.", "Debye temperature: 208 K, from a mean speed of 2.03 km/s, which is over the single crystal's directions and weights the slowest waves most.", "Cahill's model gives 0.45 W/(m K) at 300 K for the conductivity that its lattice would have as a glass, which is roughly the least that it could have.", "In r²SCAN it is a metal, whose electrons carry and scatter heat, so Slack's estimate is left out."]}, "run_times": {"this_calculation": ["The learned potential PET-OMat, finite-difference Hessian to precondition DFT's relaxation, 2 runs (2 atoms): 1 s each on 4 vCPUs (Intel Xeon).", "VASP, r²SCAN relaxation in a fixed cell for the elastic constants, 2 runs (2 atoms, 22×22×22 k-mesh, 1 step): 4.2 to 4.8 min each on 16 vCPUs (AMD EPYC).", "Together these used 2.4 vCPU-hours."]}}